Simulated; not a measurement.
{"formula": "LiNiCl4", "space_group": "P-1", "property": "magnetic ground state among collinear orders", "method": {"name": "r²SCAN+U+rVV10 (U = 2.4 eV on Ni)", "program": "dft", "known_error": "On oxides and halides with a U in our tests, it told rightly whether a magnet has a net moment or is an antiferromagnet in 158 of 184, missed measured ordered moments by 0.3 μB on average, and gave an order to 10 of 11 that really have none. Its competing phases and elements may have used any of our builds. Put on one zero, their energies agreed within 0.13 meV per atom in nine of ten, but about one magnetic run in fifty ended in another state."}, "notes": ["The moments are spins alone, and a site's is that within a sphere whose radius is about 0.4 of its atom's shortest bond.", "A label such as Cl1 counts that element's sites, in the structure's order.", "In our tests on five chlorides and bromides, the gap in r²SCAN with a U was up to 1.5 eV too narrow."], "caution": "Some of these results are doubtful; see the notes after them.", "structure": {"cell": {"a": 3.497, "b": 6.041, "c": 5.877, "alpha": 102.83, "beta": 102.25, "gamma": 90.99}, "sites": [["Li", "1a", 0, 0, 0], ["Ni", "1e", 0.5, 0.5, 0], ["Cl", "2i", 0.1288, 0.3939, 0.2358], ["Cl", "2i", 0.4086, 0.1488, 0.766]], "relaxed_in": "r²SCAN+U+rVV10 (U = 2.4 eV on Ni)", "starting_structure": "a calculated one from the Alexandria database"}, "values": {"magnetic_order": "antiferromagnetic", "kind_of_order_is_decided_in_this_method": true, "net_moment_μB_per_formula_unit": 0.0, "site_moments_μB": {"Ni": [1.19, -1.19], "Cl1": [0.1, -0.1], "Cl2": [0.07, -0.07]}, "list_of_orders": [{"order": "the ground state's order (spins opposed in all of the Ni–Ni pairs at 3.50 Å, all at 5.88 Å and all at 6.04 Å)", "energy_meV_per_magnetic_atom": -5.3}, {"order": "spins opposed in all of the Ni–Ni pairs at 3.50 Å, none at 5.88 Å and all at 6.04 Å", "energy_meV_per_magnetic_atom": -2.3}, {"order": "spins opposed in all of the Ni–Ni pairs at 3.50 Å, all at 5.88 Å and none at 6.04 Å", "energy_meV_per_magnetic_atom": -1.9}, {"order": "spins opposed in all of the Ni–Ni pairs at 3.50 Å, none at 5.88 Å and none at 6.04 Å", "energy_meV_per_magnetic_atom": -1.0}, {"order": "parallel spins", "energy_meV_per_magnetic_atom": 0}]}, "ground_state": {"method": "r²SCAN+U+rVV10", "program": "dft", "energy_above_hull_meV_per_atom": 102}, "notes_on_the_results": {"notes": ["By their coarse meshes of k-points, the list's energies can be several meV off.", "Spins are opposed in all of the Ni–Ni pairs at 3.50 Å. The spins form alternating (1 1 −1) layers, 2.9 Å apart.", "This is the lowest state found from 15 collinear starts. The list's distances and energies, per Ni, are from rougher runs with fewer k-points, on the structure relaxed from parallel spins. With the two compared states relaxed and with the full k-points, this state lies 5.4 meV per Ni below parallel spins. The list leaves out further states, from −0.6 up.", "The electrons with a U may settle in several states, and this is the lowest that a search found in this cell."]}}